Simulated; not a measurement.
{"formula": "C4H12O10Sr", "space_group": "P-1", "property": "band gap", "method": {"name": "HSE06, without phonons or spin–orbit coupling, but for the values that name the coupling", "program": "dft"}, "notes": ["Coordinates of k are in the reciprocal axes of the conventional cell."], "values": {"band_gap_eV": 6.13, "gap_type": "indirect", "valence_top_at": "zone-boundary point k = (0, 0.5, 0)", "conduction_bottom_at": "zone-boundary point k = (0.5, 0, −0.5)", "least_direct_gap_eV": 6.23, "least_direct_gap_at": "zone-boundary point k = (0.5, 0, −0.5)", "band_gap_with_spin_orbit_eV": 6.13}, "structure": {"cell": {"a": 6.244, "b": 8.421, "c": 10.256, "alpha": 95.89, "beta": 105.22, "gamma": 107.09}, "sites": [["Sr", "2i", 0.1523, 0.2936, 0.2244], ["H", "2i", 0.0357, 0.2588, 0.7923], ["H", "2i", 0.1933, 0.5127, 0.9315], ["H", "2i", 0.244, 0.7783, 0.0521], ["H", "2i", 0.2034, 0.9467, 0.0513], ["H", "2i", 0.2163, 0.8681, 0.6334], ["H", "2i", 0.2883, 1.0181, 0.7618], ["H", "2i", 0.267, 0.2696, 0.6247], ["H", "2i", 0.2484, 0.0124, 0.4134], ["H", "2i", 0.3195, 0.5301, 0.5706], ["H", "2i", 0.4138, 0.1885, 0.0248], ["H", "2i", 0.4838, 0.1602, 0.4486], ["H", "2i", 0.5313, 0.1521, 0.1684], ["C", "2i", 0.0826, 0.3702, 0.7455], ["C", "2i", 0.1167, 0.6545, 0.3856], ["C", "2i", 0.3099, 0.3789, 0.7069], ["C", "2i", 0.4864, 0.3605, 0.8336], ["O", "2i", 0.1167, 0.8237, 0.0215], ["O", "2i", 0.1154, 0.5192, 0.8359], ["O", "2i", 0.1804, 0.5296, 0.411], ["O", "2i", 0.2041, 0.8002, 0.4619], ["O", "2i", 0.2202, 0.8944, 0.7294], ["O", "2i", 0.3141, 0.1297, 0.4045], ["O", "2i", 0.3394, 0.5131, 0.099], ["O", "2i", 0.3798, 0.1484, 0.1062], ["O", "2i", 0.4057, 0.5326, 0.6674], ["O", "2i", 0.4419, 0.2155, 0.8652]], "relaxed_in": "r²SCAN+rVV10", "starting_structure": "a measured one from the Crystallography Open Database"}, "ground_state": {"method": "r²SCAN+rVV10", "program": "dft", "energy_above_hull_meV_per_atom": 74, "band_gap_eV": 4.84, "magnetic_order": "none"}, "notes_on_the_results": {"notes": ["Spin–orbit coupling doesn't change the gap in r²SCAN on this structure, and so is taken not to change HSE06's."], "on_the_method": {"known_error": "In our tests on 19 crystals other than halides to which it gave over 6 eV, HSE06 missed the measured gap, mostly an edge of absorption, by 0.65 eV on average, and was usually too narrow."}}, "run_times": {"this_property": ["HSE06 single point with band energies (54 atoms, 12 k-points, bands at 6 k-points): 41 s on 16 vCPUs (AMD EPYC).", "r²SCAN single point, 2 runs (54 atoms): 12 s (24 k-points) and 21 s (90 k-points) on 16 vCPUs (AMD EPYC).", "r²SCAN single point with band energies, 3 runs (54 atoms, 24 k-points): from 11 s (bands at 15 k-points) to 28 s (bands at 86 k-points) on 16 vCPUs (AMD EPYC), summing to 63 s.", "r²SCAN+SOC single point with band energies (54 atoms, 24 k-points, with a search for the band edges over many further k-points): 30 s on 16 vCPUs (AMD EPYC).", "Together these used 45 vCPU-minutes.", "Of these, the runs added for a study of the band edges with spin–orbit coupling (methods run: r²SCAN, r²SCAN+SOC) used 34 vCPU-minutes.", "A calculation may also rest on runs that weren't added for it."]}}